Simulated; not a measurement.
{"material": "amorphous As₃₁Sb₁₅Si₁₃Te₄₁", "family": "chalcogenide glasses", "design": {"Ge": 0, "As": 31, "Sb": 15, "Si": 13, "Ga": 0, "chalcogens": {"Te": 100}}, "nominal_atomic_percent": {"As": 31, "Sb": 15, "Si": 13, "Te": 41.0}, "method": "One small cell of this glass, which a learned potential quenched from the melt. r²SCAN-D3 in the DFT code relaxed the atoms without spin, in a cell whose volume the potential had set, and HSE06 was run on the result. A gap lies between a cell's highest filled and lowest empty levels at Γ. The gap without tail states leaves about four orbitals per hundred atoms out of each band. The formation energy is from the elements' crystals, with no correction. The quench is many orders of magnitude faster than any real melt's, and the glass has no hydrogen or pores, so a deposited film may be denser or lighter. This composition may crystallise or unmix when it is really melted. In tests r²SCAN-D3 lowered the potential's resting cells by 20 to 75 meV/atom, so the potential's structures are approximate. No glass with Sb and without Ge was compared with measurements. In such selenides this potential has given Sb four Se at 2.72 Å, where measured Ge–Ga–Sb–Se glasses have three at 2.58 Å, so this network may be its artefact.", "check_against_measurements": "None of these values has been checked against measurements.", "atoms_in_the_cell": {"As": 26, "Sb": 12, "Si": 11, "Te": 34}, "shows_crystalline_order": false, "formation_energy_ev_per_atom": 0.054, "r2scan_gap_ev": 0.727, "r2scan_gap_without_tail_states_ev": 1.153, "hse06_gap_ev": 1.005, "hse06_gap_without_tail_states_ev": 1.485, "relaxation": {"converged": true, "steps": 25, "energy_change_ev": -3.318, "largest_force_left_ev_per_angstrom": 0.038}, "structure_from_the_learned_potential": {"cubic_cell_side_angstrom": 13.813, "positions_angstrom": {"As": [[4.34, 0.7, 8.058], [1.002, 9.618, 1.14], [4.011, 1.32, 1.811], [7.609, 1.943, 11.402], [13.265, 6.142, 13.319], [13.614, 8.709, 9.423], [1.158, 7.984, 13.067], [11.548, 12.886, 4.291], [9.162, 12.782, 4.826], [6.462, 1.895, 7.559], [3.867, 1.692, 4.297], [6.755, 11.365, 7.213], [13.335, 10.105, 5.148], [11.917, 12.011, 1.997], [13.054, 5.898, 1.991], [5.224, 3.786, 4.178], [3.398, 5.442, 4.527], [9.73, 11.236, 1.17], [9.677, 3.729, 8.467], [11.448, 2.116, 1.453], [5.857, 0.241, 4.615], [7.865, 5.073, 9.472], [12.3, 1.565, 7.721], [11.471, 5.218, 9.294], [12.095, 12.152, 9.96], [2.188, 8.294, 2.855]], "Sb": [[6.526, 12.123, 13.41], [3.631, 10.992, 9.941], [8.095, 10.866, 3.3], [1.528, 0.508, 1.099], [4.897, 0.417, 12.272], [12.933, 5.685, 5.58], [5.131, 7.513, 4.952], [2.205, 12.983, 12.376], [8.026, 4.251, 12.734], [1.193, 12.16, 4.476], [5.554, 6.968, 1.037], [6.749, 8.524, 11.165]], "Si": [[5.506, 3.849, 6.547], [9.582, 1.976, 10.081], [12.856, 0.625, 9.883], [4.939, 12.805, 6.463], [13.356, 3.514, 1.831], [11.756, 1.396, 3.725], [7.32, 12.499, 9.244], [9.886, 3.6, 2.478], [13.353, 9.161, 11.769], [5.179, 13.206, 9.897], [6.491, 3.118, 9.632]], "Te": [[4.978, 12.745, 2.423], [1.49, 1.025, 10.397], [3.185, 4.314, 7.358], [11.364, 7.821, 12.582], [12.535, 9.447, 2.601], [9.875, 9.069, 9.062], [0.909, 7.925, 5.832], [6.99, 5.836, 7.068], [8.796, 13.603, 0.59], [7.643, 3.049, 1.482], [5.237, 4.464, 12.93], [3.202, 11.013, 6.063], [4.616, 9.319, 2.568], [12.932, 11.592, 12.405], [4.18, 3.979, 10.22], [0.208, 11.214, 8.461], [1.169, 3.027, 13.79], [9.459, 8.9, 4.783], [0.601, 0.176, 6.706], [5.395, 9.403, 8.305], [10.015, 2.845, 4.897], [0.291, 2.407, 4.054], [13.514, 4.018, 8.072], [8.25, 11.028, 11.116], [9.979, 10.875, 6.732], [10.942, 6.903, 7.286], [2.627, 5.855, 1.92], [7.116, 6.378, 3.336], [11.551, 1.904, 11.63], [4.509, 9.793, 12.385], [10.406, 6.044, 2.24], [9.449, 13.755, 8.539], [2.194, 7.85, 9.746], [7.989, 7.978, 13.699]]}}, "structure_relaxed_by_dft": {"cubic_cell_side_angstrom": 13.813, "positions_angstrom": {"As": [[4.337, 0.712, 7.959], [1.058, 9.826, 1.04], [3.712, 1.375, 1.773], [7.463, 2.195, 11.301], [13.744, 6.052, 13.506], [13.399, 8.173, 9.49], [1.279, 8.081, 12.987], [11.71, 13.018, 4.104], [9.458, 12.716, 5.006], [6.431, 1.945, 7.411], [3.639, 1.662, 4.279], [6.894, 11.421, 7.141], [13.363, 9.779, 6.212], [11.911, 12.215, 1.784], [13.25, 5.902, 2.172], [5.066, 3.677, 4.008], [3.387, 5.478, 4.431], [9.671, 11.543, 1.089], [9.729, 4.004, 8.572], [11.463, 2.207, 1.391], [5.708, 0.208, 4.394], [7.651, 5.225, 9.11], [12.568, 1.41, 7.681], [11.207, 5.999, 9.174], [11.924, 11.878, 9.696], [2.014, 8.44, 2.816]], "Sb": [[6.426, 12.202, 13.555], [3.83, 10.91, 9.86], [8.19, 11.109, 3.278], [1.317, 0.429, 1.115], [4.811, 0.468, 12.228], [13.682, 5.413, 6.04], [5.117, 7.547, 5.012], [2.272, 12.831, 12.514], [8.126, 4.519, 12.568], [0.664, 12.003, 4.884], [5.726, 7.446, 0.862], [7.159, 8.697, 11.267]], "Si": [[5.412, 3.804, 6.351], [9.492, 2.148, 10.097], [12.789, 0.364, 9.865], [4.992, 12.811, 6.39], [13.389, 3.512, 1.923], [11.628, 1.529, 3.66], [7.33, 12.575, 9.21], [9.888, 3.667, 2.374], [13.147, 8.765, 11.76], [5.169, 13.232, 9.834], [6.395, 3.24, 9.422]], "Te": [[4.562, 12.765, 2.329], [1.372, 0.839, 10.542], [3.239, 4.506, 7.385], [11.489, 6.991, 12.492], [12.525, 9.71, 2.281], [9.763, 8.208, 9.649], [1.48, 7.828, 6.369], [7.278, 5.524, 6.501], [8.521, 0.088, 1.087], [7.615, 3.459, 1.306], [5.524, 5.514, 12.476], [3.169, 11.103, 6.198], [4.395, 9.452, 2.947], [12.55, 11.206, 12.181], [4.009, 3.748, 10.066], [0.284, 10.68, 8.632], [1.028, 2.986, 13.734], [9.177, 8.895, 4.751], [0.941, 13.783, 7.039], [5.703, 9.434, 8.321], [9.686, 2.722, 4.735], [0.192, 2.376, 4.145], [13.596, 3.731, 8.509], [8.34, 11.363, 11.208], [10.295, 10.762, 6.585], [11.189, 6.568, 6.566], [2.809, 6.02, 1.872], [7.155, 6.647, 3.259], [11.372, 1.518, 11.637], [4.546, 9.956, 12.448], [10.602, 6.067, 2.192], [9.285, 0.216, 8.4], [1.722, 6.881, 10.117], [8.235, 8.474, 0.061]]}}, "run_times": ["a learned potential's quench at 0.5 K/ps in LAMMPS, 4 melts to a run, 4 runs (400 atoms): 4,798 to 4,850 s each on 4 vCPUs (AMD EPYC).", "a learned potential's quench of 6 small cells in LAMMPS (78 atoms): 262 s on 4 vCPUs (AMD EPYC).", "r²SCAN-D3 relaxation, 6 runs (78 to 83 atoms): 118 to 319 s each on 16 vCPUs (AMD EPYC).", "r²SCAN-D3 single point, 6 runs (78 to 83 atoms): 8 to 22 s each on 16 vCPUs (AMD EPYC, Intel Xeon).", "HSE06 single point, 6 runs (78 to 83 atoms): 31 to 44 s each on 16 vCPUs (AMD EPYC)."]}